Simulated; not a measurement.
{"formula": "V6RuGa", "space_group": "Pm-3", "property": "plasma frequency and Fermi velocity", "method": {"name": "r²SCAN", "program": "The DFT code and BoltzTraP2 26.3.1", "known_error": "In our tests on 28 metals, its plasma frequencies missed the measured ones by 13% in the median and were mostly too high, most of all in the magnets Fe and FeSn, at 1.7 and 2.6 times the measured."}, "notes": ["BoltzTraP2 interpolated the bands from 292 irreducible k-points. The sums over the Fermi surface are at 300 K, without spin–orbit coupling. The plasma frequency is Drude's, unscreened. All electrons are taken to have one mean free path λ, which isn't calculated. Correlations that make electrons heavier are left out."], "values": {"plasma_frequency_eV": 3.31, "rms_fermi_velocity_1e5_m_per_s": 2.59, "resistivity_times_mean_free_path_1e-16_ohm_m2": 12.2}, "structure": {"cell": {"a": 4.742}, "sites": [["V", "6f", 0.2462, 0, 0.5], ["Ru", "1a", 0, 0, 0], ["Ga", "1b", 0.5, 0.5, 0.5]], "relaxed_in": "r²SCAN", "starting_structure": "a calculated one, made by putting other elements into a structure from the Materials Project or the Crystallography Open Database and relaxing it with the learned potential PET-OMat"}, "ground_state": {"method": "r²SCAN", "program": "dft", "energy_above_hull_meV_per_atom": 26, "magnetic_order": "none"}, "notes_on_the_results": {"notes": ["On their own k-mesh, these sums have 0.84 states per eV and atom at the Fermi level."]}, "run_times": {"this_property": ["r²SCAN single point with band energies, 2 runs (8 atoms, 432 k-points): 11 s (bands at 48 k-points) and 12 s (bands at 121 k-points) on 4 vCPUs (AMD EPYC).", "r²SCAN single point with band energies, 3 runs (8 atoms, 432 k-points): from 8 s (bands at 320 k-points) to 9 s (bands at 292 k-points) on 16 vCPUs (AMD EPYC), summing to 26 s.", "BoltzTraP2, band interpolation and Boltzmann transport, 3 runs (8 atoms, 6 bands): from 5 s (121 irreducible k-points) to 8 s (292 irreducible k-points) on 4 vCPUs (Intel Xeon), summing to 19 s.", "Together these used 9.7 vCPU-minutes."]}}